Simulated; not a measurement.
{"formula": "LaAuGa", "space_group": "C2/m", "property": "orbital make-up of the electronic states", "method": {"name": "r²SCAN, with Löwdin's projections of the states", "program": "our DFT code", "known_error": "In our tests on 61 crystals, our DFT code and VASP agreed within 0.05 eV on a centre and 1 point on a share nine times in ten, but another choice of orbitals often changes a share by 10 to 60% of itself, and typically moves a centre by 0.1 eV, or by 0.3 for an early metal's d and 0.7 for a metal's p."}, "notes": ["Our DFT code projects the states on free atoms' orbitals, made orthogonal by Löwdin's method, and our own script averages over energy, so counts and shares are approximate.", "A shell's centre is the mean energy of the middle 80% of its filled states, over all its element's atoms, and its marks are the means around their 10% and 90% points. Its count includes its share of the bonds, so a formally empty shell has one too.", "Energies are from the Fermi level, and states are counted down to −12 eV, or −17 for La 5d, Ga 4s and Ga 4p. A shell may have gaps between its marks, so its centre is a mean and needn't be a level. Weight in a distant band can pull a mark far out, and the centre too.", "Densities of states are of both spins, and are converged to about 5%, except beside narrow peaks and in dips. Those at the Fermi level are averaged over about 0.1 eV, so beside a steep edge they take in its tail.", "The rest of the states lies in shells that aren't named, such as most elements' outer s, or in no orbital, as between the atoms. Most metals' empty p shells aren't projected on, so their neighbours' counts and shares take in part of that weight.", "The d shell of La is wide enough to take in part of the neighbours' states, so its weight in the filled states and at the Fermi level can be too high.", "The f shell of La is empty in the free atom, so its count is mixed in from other states, and its weight in the filled states and at the Fermi level depends much on the projection.", "These states are calculated without spin–orbit coupling, which would split Au 5d."], "structure": {"cell": {"a": 10.813, "b": 4.622, "c": 7.893, "beta": 134.29}, "sites": [["La", "4i", 0.2358, 0, 0.2088], ["Au", "4i", 0.4683, 0, 0.7866], ["Ga", "4i", 0.0442, 0, 0.3882]], "relaxed_in": "r²SCAN", "starting_structure": "a guess, made by putting other elements into another crystal's structure, and relaxing or resizing it with learned potentials"}, "values": {"filled_shells": {"La 5d": {"electrons_per_atom": 2.1, "centre_eV": -2.45, "lower_mark_eV": -6.3, "upper_mark_eV": -0.3}, "La 4f": {"electrons_per_atom": 0.2, "centre_eV": -1.84, "lower_mark_eV": -5.2, "upper_mark_eV": -0.2}, "Au 5d": {"electrons_per_atom": 9.5, "centre_eV": -4.83, "lower_mark_eV": -5.7, "upper_mark_eV": -3.9}, "Ga 4s": {"electrons_per_atom": 1.2, "centre_eV": -6.32, "lower_mark_eV": -8.1, "upper_mark_eV": -2.1}, "Ga 4p": {"electrons_per_atom": 2.3, "centre_eV": -2.21, "lower_mark_eV": -5.7, "upper_mark_eV": -0.3}}, "states_at_the_fermi_level_per_eV_per_atom": 0.54, "mean_states_per_eV_per_atom_in_ranges_from_the_fermi_level": {"−1.5 to 0 eV": 0.64, "−0.3 to 0 eV": 0.61, "0 to 0.3 eV": 0.53, "0 to 1.5 eV": 0.59}, "shares_at_the_fermi_level_percent": {"La 5d": 45, "Ga 4p": 32, "La 4f": 6, "Au 5d": 4, "Ga 4s": 2, "the rest": 11}, "states_at_the_fermi_level_per_eV_per_atom_of_its_element": {"La 5d": 0.73, "La 4f": 0.1, "Au 5d": 0.072, "Ga 4s": 0.025, "Ga 4p": 0.52}}, "ground_state": {"method": "r²SCAN", "program": "our DFT code", "energy_above_hull_meV_per_atom": 44, "magnetic_order": "none"}, "notes_on_the_results": {"notes": ["Within 1.5 eV of the Fermi level the density of states, per eV and atom and averaged over about 0.1 eV, is highest (0.89) at +0.90 eV. Within 1.5 eV of the Fermi level it is lowest (0.33) at +0.60 eV.", "The remaining notes are on the crystal's structure and ground state.", "The crystal lies 44 meV per atom above another structure of this formula, one from Alexandria in space group Imm2."]}, "run_times": {"this_property": ["Our DFT code, r²SCAN single point with density of states (6 atoms, 9×9×9 k-mesh, 17×17×17 k-mesh for the density of states): 55 s on 16 vCPUs (Intel Xeon)."]}}